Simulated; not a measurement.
{"film": "amorphous In–Ga–Zn oxide (In:Ga:Zn = 2:1:1)", "defect": "one added H", "series": "Added H atoms in amorphous In–Ga–Zn oxide (In:Ga:Zn = 2:1:1), from site to site", "method": "Plane-wave PAW DFT in our DFT code, at the one k-point (¼, ¼, ¼) and at the film's own fixed lattice. r²SCAN found the structures, with the middle of a smooth cutoff at 330 eV in the searches and then at 540 eV. HSE06, DD-PBE0 and HISS are single points at those structures, at 510 eV. DD-PBE0 has 1/ε∞ = 0.267 of exact exchange, by the film's calculated ε∞, and HISS is a double range-separated hybrid. An even number of electrons was relaxed without spin, and then tested for a lower magnetic state in r²SCAN, but in the hybrids only at saddles with a narrow gap. \"HSE06, relaxed\" is no single point, but has each structure converged again in HSE06. At each charge DFT relaxed starting structures about the site, and for a full shell that stayed there a learned potential proposed more. The lowest form at the site was taken, which needn't be the lowest in the cell. Where hops were searched, it then settled, step by step, into any lower minimum that it reaches with its electrons kept, either over less than 0.2 eV or, if that minimum is no hop away, by a way no higher than its lowest hop. Values are for the settled form unless they say otherwise. H was searched throughout one sphere, of radius 3.5 Å about an O, so its forms lie at different places. At +1 it's a hydroxyl. At −1 it was searched as H⁻ on metal, and separately as a hydroxyl beside two electrons that metals trap within 4.2 Å of the H, and a level takes the lower of those in each method unless it says otherwise. That second search mostly began by drawing two metals together as the O between them made way. It had no learned potential, hops or settling, so how fast its form arises is unknown, and charge 0 wasn't started from it. A hop moves an O or H by over 1.5 Å to another site, or changes what an H is bonded to. It keeps any trapped electrons at every minimum and saddle on its way, and in r²SCAN has a barrier back of at least 0.15 eV. Its barrier is r²SCAN's highest saddle over the start, with no zero-point energy or correction for images. Where it has several, those within 0.1 eV of that one were tested too, and some lower ones, as where its prefactor is large. Its rate adds the waiting time over any of them that lengthens the wait by a quarter or more in some method. An untested one may still be the slowest. A rate is along that one way, and counts no time in any minimum but the start. A hop's end may fall further. A single hop may be undone, so these aren't the activation energies of diffusion. Climbing-image nudged elastic bands (NEBs) ran towards the likeliest neighbouring minima. A saddle was sought at each hump, and any that converged was relaxed down both sides, until saddles, or NEBs with no hump, joined the two ends, or a few rounds had run. The lowest hops found are given, with each sort of end in turn. Rates are from harmonic transition-state theory with quantum modes and no thermal expansion, times Skodje and Truhlar's tunnelling factor for a parabolic barrier. A prefactor is one saddle's rate divided by exp(−barrier/kT), so it includes the zero-point energy, which the barrier leaves out. Every method's rate has r²SCAN's prefactor, in which any other mode within 15 cm⁻¹ of zero counts as 15. The modes are the whole cell's, at the lower cutoff. Structures and charges are r²SCAN's. In, Ga and Zn count as bonded to O within 2.65, 2.35 and 2.5 Å, and to H within 2.45, 2.2 and 2.25. A bond to O is broken or made if it passes that by 0.15 Å on both sides. Coordinates are in Å from the O, the vacant site, the H or the middle of two H.", "film's_making": "The film is modelled by 8 cubic, periodic and stoichiometric cells of 171 atoms, with no surface and no hydrogen of their own. A learned potential cooled each from a melt, at 10 K/ps from 1,900 to 700 K, at no pressure. r²SCAN relaxed the cells to zero pressure, though a cube keeps a shear stress of about 1 GPa, and aged them: it put a vacancy (neutral, and +2) or a proton at each O, or a hydride beside each metal atom, relaxed, undid that and relaxed again, and kept any form that was over 0.04 eV lower with no O–O or metal–metal bond. A wider search can still find lower ones. A sputtered or ALD film isn't made so, and its structure may differ.", "known_errors": "At 34 sites r²SCAN's search was repeated with twice the effort and another seed. Of their 50 lowest barriers, 37 stayed within 0.05 eV. The rest moved by a median of 24%, and three several-fold, mostly as the defect began in another form. At the full cutoff and with opposite finite differences, 12 hops' r²SCAN prefactors moved by 0.08 of a decade (root mean square; 20%), but the harmonic approximation itself wasn't tested. Converged again in cells eight times as large, in r²SCAN at the lower cutoff, 61 barriers moved by 0.10 eV (root mean square; 12% of their mean), and most where the defect rearranges the film widely. Nine more had saddles whose filled level lay over r²SCAN's conduction edge or within 0.3 eV of it, and at least four of those ionised. Even with their electrons kept at the defect, the nine fell by 25% on average (17% in HSE06 at those structures), and two by over 75%. At the same structures, 31 r²SCAN barriers differed in VASP by 0.05 eV (root mean square; 6%). Against the RPA at the same structures, 36 barriers of defects with H were on average 12% lower in r²SCAN, and 7 to 8% in HSE06 and DD-PBE0, while HISS's scattered by 12%. For 24 of bare vacancies, the root mean square difference was 5% in HSE06 and DD-PBE0, 10% in r²SCAN and 14% in HISS. ", "lab_check": "We found no measurement of single hops in a film, or of H⁻'s, so only H⁺'s long-range diffusion was tested. For H⁺ in crystalline In₂O₃, HSE06's diffusivity at 450 °C was 6 times the measured one, within our bar of 30 times, but its activation energy was 44% (0.21 eV) too high, which misses our bar of 25%. In amorphous InGaZnO₄, HSE06's diffusivity (a geometric mean of eight cells) was off from four measured ones by a factor of 12 (from the logarithms' root mean square), within the bar of 30, being about 12 times too low at 100 °C and 19 times too high at 400. Its activation energy was 54% (0.44 eV) over the slope through those four, which misses the bar of 25%, and the other methods' were 46 to 68% over. The search was widened after the first comparison, in which HSE06 had a factor of 14 and 61%. The four are from one study, by way of a later paper's figure, of films rich in H whose ratio we took to be 1:1:1, and don't lie on one line: deuterium's slope up to 200 °C is 0.89 eV, and H's from 300 °C is 1.29. In crystalline ZnO, where we set no bar as measured slopes disagree, HSE06's diffusivity at 300 °C was about 85 times two measured ones, which traps may lower. Models of films' anneals and transistors' drift that were built on like calculations have missed their tests against measurements.", "cell": {"atoms": "In36 Ga18 Zn18 O99", "side_Å": 13.0, "film's_density_g/cm³": 6.1}, "site": "cell 4, site 151, an O that was chosen at random, apart from its cell's others", "charges": [{"charge": "+1", "start": {"hydrogen_is": "a hydroxyl", "hydrogen": [{"nearest_O_Å": 0.993, "next_O_Å": 1.77, "between_those_O_Å": 2.75, "nearest_O's_metals": "Zn at 2.01 Å (4 O), In at 2.29 Å (6 O), In at 2.40 Å (5 O)", "Bader_charge_e": 0.59}]}, "search": "19 relaxations at neighbouring places, 29 NEBs and 35 saddles", "hops": [{"hop": "the proton moves to another O", "saddles_on_the_way": 2, "H_moves_Å": [3.78], "film's_change": {"furthest_move": "Zn by 1.14 Å", "move_over_0.5_Å": "1 Zn and 1 O", "bonds_broken": "1 Ga–O and 4 Zn–O", "bonds_made": "1 In–O and 1 Zn–O"}, "saddle": {"its_unstable_mode_moves_most": "H", "hydrogen": [{"nearest_O_Å": 1.141, "next_O_Å": 1.35, "between_those_O_Å": 2.42, "nearest_O's_metals": "In at 2.13 Å (5 O), In at 2.27 Å (5 O), In at 2.32 Å (6 O)", "Bader_charge_e": 0.59}], "atoms_within_3.5_Å_of_the_moving_H_xyz": "H 0.00 0.00 0.00; O -1.12 -0.22 0.00; O 1.10 0.66 -0.43; In -0.92 1.49 -1.26; Zn 0.01 -0.85 2.26; O 0.34 -2.36 0.84; In -0.80 -2.27 -0.93; Zn 1.79 1.43 1.20; O 0.27 1.07 2.51; O 0.75 -1.67 -2.13; In 2.52 -0.82 -1.23; O -0.85 2.98 0.30; Zn -1.34 2.13 2.01; In -3.16 -0.74 0.97; O -1.80 -1.76 2.31", "imaginary_wavenumber_cm⁻¹": 753}, "end": {"hydrogen_is": "a hydroxyl", "hydrogen": [{"nearest_O_Å": 0.982, "next_O_Å": 1.87, "between_those_O_Å": 2.65, "nearest_O's_metals": "In at 2.13 Å (5 O), In at 2.24 Å (6 O), In at 2.40 Å (5 O)", "Bader_charge_e": 0.59}]}, "end_over_the_start_eV": {"r²SCAN": 0.17, "HSE06": 0.16, "DD-PBE0": 0.15, "HISS": 0.14, "HSE06, relaxed": 0.15}, "barrier_eV": {"r²SCAN": 0.7, "HSE06": 0.72, "DD-PBE0": 0.73, "HISS": 0.78, "HSE06, relaxed": 0.73}, "barrier's_range_across_methods": {"eV": 0.08, "percent_of_their_mean": 11}, "repeats": [{"method": "Exact exchange with RPA correlation in our DFT code, on r²SCAN's orbitals, with a screening cutoff of 200 eV and at the same k-point and structures. The program warns of so coarse a mesh, but in one InGaZnO₄ cell a 2×2×2 one moved a level and two barriers by under 0.01 eV (about 1% of a barrier).", "barrier_eV": 0.76}], "zero-point_change_eV": -0.11, "other_saddles_that_slow_it": [{"over_r²SCAN's_highest_eV": {"r²SCAN": -0.14, "HSE06": -0.15, "DD-PBE0": -0.16, "HISS": -0.18}, "imaginary_wavenumber_cm⁻¹": 86, "zero-point_change_eV": -0.02, "prefactor_THz": {"100 °C": 3.0, "250 °C": 3.0, "400 °C": 3.1}}], "rates": {"100 °C": {"prefactor_THz": 200.0, "log10_of_the_rate_per_second": {"r²SCAN": 4.6, "HSE06": 4.4, "DD-PBE0": 4.3, "HISS": 3.6, "HSE06, relaxed": 4.3}, "range_in_decades": 0.9, "H's_rate_over_D's": 2.5}, "250 °C": {"prefactor_THz": 69.0, "log10_of_the_rate_per_second": {"r²SCAN": 6.8, "HSE06": 6.6, "DD-PBE0": 6.6, "HISS": 6.2, "HSE06, relaxed": 6.6}, "range_in_decades": 0.6, "H's_rate_over_D's": 1.8}, "400 °C": {"prefactor_THz": 41.0, "log10_of_the_rate_per_second": {"r²SCAN": 8.0, "HSE06": 7.9, "DD-PBE0": 7.9, "HISS": 7.6, "HSE06, relaxed": 7.9}, "range_in_decades": 0.5, "H's_rate_over_D's": 1.5}}, "notes": ["Its rates, and H's over D's (in r²SCAN), count the other saddle given too, while the barrier and the prefactor beside them are those of r²SCAN's highest alone. A height over it is from single points at both saddles, as the search left them, with spin tested only at a narrow gap. Relaxed HSE06 takes HSE06's."]}, {"hop": "the proton moves to another O", "saddles_on_the_way": 1, "H_moves_Å": [1.65], "film's_change": {"furthest_move": "O by 0.61 Å", "move_over_0.5_Å": "1 O", "bonds_made": "1 In–O"}, "saddle": {"its_unstable_mode_moves_most": "H", "hydrogen": [{"nearest_O_Å": 1.231, "next_O_Å": 1.25, "between_those_O_Å": 2.44, "nearest_O's_metals": "Ga at 1.86 Å (4 O), Ga at 2.10 Å (6 O), In at 2.33 Å (6 O)", "Bader_charge_e": 0.59}], "atoms_within_3.5_Å_of_the_moving_H_xyz": "H 0.00 0.00 0.00; O 1.14 -0.46 -0.02; O -1.25 0.04 -0.07; In -0.46 -1.97 -0.77; Zn -1.18 0.51 1.82; Ga 2.06 0.87 -0.95; O 0.96 2.31 -0.64; O 0.09 -2.58 1.11; Ga 1.64 -1.62 1.65; O 0.29 -0.15 2.86; Zn -0.89 2.54 -1.44; O -0.84 2.46 1.94; Zn 0.88 2.96 1.17; O -0.12 -1.59 -2.96; O 2.06 0.47 -2.74", "imaginary_wavenumber_cm⁻¹": 1123}, "end": {"hydrogen_is": "a hydroxyl", "hydrogen": [{"nearest_O_Å": 0.973, "next_O_Å": 2.18, "between_those_O_Å": 2.87, "nearest_O's_metals": "Ga at 1.92 Å (4 O), Ga at 2.15 Å (5 O), In at 2.41 Å (6 O)", "Bader_charge_e": 0.57}]}, "end_over_the_start_eV": {"r²SCAN": 0.37, "HSE06": 0.39, "DD-PBE0": 0.39, "HISS": 0.39, "HSE06, relaxed": 0.39}, "barrier_eV": {"r²SCAN": 0.74, "HSE06": 0.79, "DD-PBE0": 0.81, "HISS": 0.89, "HSE06, relaxed": 0.79}, "barrier's_range_across_methods": {"eV": 0.15, "percent_of_their_mean": 19}, "zero-point_change_eV": -0.13, "rates": {"100 °C": {"prefactor_THz": 1200.0, "log10_of_the_rate_per_second": {"r²SCAN": 5.1, "HSE06": 4.4, "DD-PBE0": 4.2, "HISS": 3.1, "HSE06, relaxed": 4.5}, "range_in_decades": 2.1, "H's_rate_over_D's": 5.5}, "250 °C": {"prefactor_THz": 290.0, "log10_of_the_rate_per_second": {"r²SCAN": 7.4, "HSE06": 6.9, "DD-PBE0": 6.7, "HISS": 5.9, "HSE06, relaxed": 6.9}, "range_in_decades": 1.5, "H's_rate_over_D's": 3.1}, "400 °C": {"prefactor_THz": 150.0, "log10_of_the_rate_per_second": {"r²SCAN": 8.6, "HSE06": 8.3, "DD-PBE0": 8.1, "HISS": 7.5, "HSE06, relaxed": 8.3}, "range_in_decades": 1.1, "H's_rate_over_D's": 2.4}}}, {"hop": "the proton moves to another O", "saddles_on_the_way": 3, "H_moves_Å": [3.07], "film's_change": {"furthest_move": "Zn by 0.78 Å", "move_over_0.5_Å": "2 Zn and 1 O", "bonds_broken": "1 In–O, 1 Ga–O and 3 Zn–O", "bonds_made": "1 In–O and 1 Zn–O"}, "saddle": {"its_unstable_mode_moves_most": "H", "hydrogen": [{"nearest_O_Å": 1.103, "next_O_Å": 1.37, "between_those_O_Å": 2.42, "nearest_O's_metals": "Ga at 1.92 Å (4 O), In at 2.12 Å (5 O), Zn at 2.36 Å (5 O)", "Bader_charge_e": 0.61}], "atoms_within_3.5_Å_of_the_moving_H_xyz": "H 0.00 0.00 0.00; O -0.70 0.57 -0.63; O 0.40 -0.70 1.11; In -2.03 -0.30 0.77; Zn 1.19 1.93 -0.23; Ga -0.32 0.60 -2.52; O 1.47 0.94 -2.01; In 1.59 -2.42 0.54; Zn 0.87 -0.20 2.89; O -1.86 1.37 2.10; O -0.20 -3.26 -0.33; O -0.16 3.21 0.73; O 1.91 -2.21 -1.71; O 2.95 1.57 0.61; Ga 2.54 -0.56 -2.31", "imaginary_wavenumber_cm⁻¹": 266}, "end": {"hydrogen_is": "a hydroxyl", "hydrogen": [{"nearest_O_Å": 0.978, "next_O_Å": 1.96, "between_those_O_Å": 2.9, "nearest_O's_metals": "Ga at 1.96 Å (4 O), In at 2.15 Å (5 O)", "Bader_charge_e": 0.57}]}, "end_over_the_start_eV": {"r²SCAN": 0.61, "HSE06": 0.57, "DD-PBE0": 0.56, "HISS": 0.5, "HSE06, relaxed": 0.57}, "barrier_eV": {"r²SCAN": 0.81, "HSE06": 0.79, "DD-PBE0": 0.8, "HISS": 0.82, "HSE06, relaxed": 0.79}, "barrier's_range_across_methods": {"eV": 0.03, "percent_of_their_mean": 4}, "zero-point_change_eV": -0.09, "other_saddles_that_slow_it": [{"over_r²SCAN's_highest_eV": {"r²SCAN": -0.01, "HSE06": 0.02, "DD-PBE0": 0.01, "HISS": -0.01}, "imaginary_wavenumber_cm⁻¹": 86, "zero-point_change_eV": 0.0, "prefactor_THz": {"100 °C": 15.0, "250 °C": 17.0, "400 °C": 18.0}}], "rates": {"100 °C": {"prefactor_THz": 350.0, "log10_of_the_rate_per_second": {"r²SCAN": 2.3, "HSE06": 2.2, "DD-PBE0": 2.2, "HISS": 2.2, "HSE06, relaxed": 2.2}, "range_in_decades": 0.1, "H's_rate_over_D's": 1.1}, "250 °C": {"prefactor_THz": 180.0, "log10_of_the_rate_per_second": {"r²SCAN": 5.5, "HSE06": 5.4, "DD-PBE0": 5.4, "HISS": 5.4, "HSE06, relaxed": 5.4}, "range_in_decades": 0.1, "H's_rate_over_D's": 1.1}, "400 °C": {"prefactor_THz": 130.0, "log10_of_the_rate_per_second": {"r²SCAN": 7.2, "HSE06": 7.1, "DD-PBE0": 7.1, "HISS": 7.1, "HSE06, relaxed": 7.2}, "range_in_decades": 0.1, "H's_rate_over_D's": 1.1}}, "notes": ["Its rates, and H's over D's (in r²SCAN), count the other saddle given too, while the barrier and the prefactor beside them are those of r²SCAN's highest alone. A height over it is from single points at both saddles, as the search left them, with spin tested only at a narrow gap. Relaxed HSE06 takes HSE06's."]}]}, {"charge": "−1", "start": {"hydrogen_is": "H on metal", "hydrogen": [{"nearest_O_Å": 2.431, "its_metals": "Zn at 1.72 Å (4 O), Zn at 1.81 Å (5 O), In at 2.07 Å (5 O)", "Bader_charge_e": -0.46}]}, "search": "22 relaxations at neighbouring places, 13 NEBs and 25 saddles", "ionising": "It can give electrons to the conduction band, as it becomes a hydroxyl. In r²SCAN the lowest such way found has its top 0.71 eV over the start. That is only an upper bound, and has no rate, since the band lies well over its true edge at this k-point.", "hops": [{"hop": "H moves among the metals", "saddles_on_the_way": 2, "at_the_highest": "a rearrangement on the way", "H_moves_Å": [3.15], "film's_change": {"furthest_move": "O by 0.99 Å", "move_over_0.5_Å": "4 O and 1 Zn", "bonds_broken": "2 In–O, 1 Ga–O and 1 Zn–O", "bonds_made": "1 In–O, 1 Ga–O and 1 Zn–O"}, "saddle": {"its_unstable_mode_moves_most": "O", "hydrogen": [{"nearest_O_Å": 2.4, "its_metals": "Zn at 1.80 Å (4 O), In at 1.89 Å (5 O), Zn at 2.18 Å (5 O)", "Bader_charge_e": -0.43}], "moving_O's_metals": "Zn at 1.96 Å (5 O), Zn at 1.98 Å (4 O), In at 2.11 Å (5 O)", "atoms_within_3.5_Å_of_the_moving_O_xyz": "O 0.00 0.00 0.00; Zn 0.88 1.48 -0.95; Zn 0.57 -0.43 1.85; In -1.86 -0.80 -0.62; H 0.31 -2.07 1.17; O -1.88 0.84 -1.99; Ga -0.77 2.28 1.57; O 0.82 1.55 2.28; O -0.45 2.99 -0.09; In 1.36 -2.71 -0.27; O -2.40 1.37 1.35; O 2.79 1.30 -0.21; O 0.99 0.69 -2.88; O -0.84 -2.87 -1.27; O -2.45 -1.98 1.05; O -0.91 -0.78 3.26", "imaginary_wavenumber_cm⁻¹": 68}, "end": {"hydrogen_is": "H on metal", "hydrogen": [{"nearest_O_Å": 2.568, "its_metals": "In at 1.82 Å (5 O)", "Bader_charge_e": -0.45}]}, "end_over_the_start_eV": {"r²SCAN": -0.47, "HSE06": -0.56, "DD-PBE0": -0.58, "HISS": -0.68, "HSE06, relaxed": -0.55}, "barrier_eV": {"r²SCAN": 0.44, "HSE06": 0.55, "DD-PBE0": 0.58, "HISS": 0.75, "HSE06, relaxed": 0.55}, "barrier's_range_across_methods": {"eV": 0.31, "percent_of_their_mean": 54}, "repeats": [{"method": "Exact exchange with RPA correlation in our DFT code, on r²SCAN's orbitals, with a screening cutoff of 200 eV and at the same k-point and structures. The program warns of so coarse a mesh, but in one InGaZnO₄ cell a 2×2×2 one moved a level and two barriers by under 0.01 eV (about 1% of a barrier).", "barrier_eV": 0.54}], "zero-point_change_eV": -0.08, "other_saddles_that_slow_it": [{"over_r²SCAN's_highest_eV": {"r²SCAN": -0.09, "HSE06": -0.26, "DD-PBE0": -0.29, "HISS": -0.46}, "imaginary_wavenumber_cm⁻¹": 94, "zero-point_change_eV": -0.03, "prefactor_THz": {"100 °C": 3.3, "250 °C": 2.9, "400 °C": 2.8}}], "rates": {"100 °C": {"prefactor_THz": 130.0, "log10_of_the_rate_per_second": {"r²SCAN": 7.7, "HSE06": 6.6, "DD-PBE0": 6.3, "HISS": 4.0, "HSE06, relaxed": 6.7}, "range_in_decades": 3.6, "H's_rate_over_D's": 1.1}, "250 °C": {"prefactor_THz": 87.0, "log10_of_the_rate_per_second": {"r²SCAN": 9.0, "HSE06": 8.6, "DD-PBE0": 8.4, "HISS": 6.7, "HSE06, relaxed": 8.6}, "range_in_decades": 2.3, "H's_rate_over_D's": 1.1}, "400 °C": {"prefactor_THz": 73.0, "log10_of_the_rate_per_second": {"r²SCAN": 9.8, "HSE06": 9.6, "DD-PBE0": 9.5, "HISS": 8.3, "HSE06, relaxed": 9.7}, "range_in_decades": 1.5, "H's_rate_over_D's": 1.1}}, "notes": ["Its rates, and H's over D's (in r²SCAN), count the other saddle given too, while the barrier and the prefactor beside them are those of r²SCAN's highest alone. A height over it is from single points at both saddles, as the search left them, with spin tested only at a narrow gap. Relaxed HSE06 takes HSE06's."]}, {"hop": "H moves among the metals", "saddles_on_the_way": 3, "H_moves_Å": [3.68], "film's_change": {"furthest_move": "O by 1.17 Å", "move_over_0.5_Å": "3 O", "bonds_broken": "1 Ga–O and 1 Zn–O", "bonds_made": "1 In–O and 1 Zn–O"}, "saddle": {"its_unstable_mode_moves_most": "H", "hydrogen": [{"nearest_O_Å": 2.401, "its_metals": "In at 1.87 Å (5 O), In at 2.38 Å (5 O)", "Bader_charge_e": -0.46}], "atoms_within_3.5_Å_of_the_moving_H_xyz": "H 0.00 0.00 0.00; In -1.32 1.09 0.76; In 1.95 -1.21 0.62; O 0.33 -2.38 -0.10; O 0.60 1.94 1.55; O 2.20 -0.86 -1.56; O -1.83 -0.51 2.12; O -1.24 2.59 -0.78; In -1.42 -2.46 1.05; In 0.11 -2.21 -2.15; Ga -0.21 2.12 -2.26; O 0.02 0.51 -3.12; O 1.59 2.29 -1.67; O -3.26 0.66 -0.30; Zn 1.51 3.11 0.20", "imaginary_wavenumber_cm⁻¹": 160}, "end": {"hydrogen_is": "H on metal", "hydrogen": [{"nearest_O_Å": 2.483, "its_metals": "In at 1.92 Å (4 O), In at 2.01 Å (5 O)", "Bader_charge_e": -0.46}]}, "end_over_the_start_eV": {"r²SCAN": -0.35, "HSE06": -0.42, "DD-PBE0": -0.43, "HISS": -0.49, "HSE06, relaxed": -0.42}, "barrier_eV": {"r²SCAN": 0.56, "HSE06": 0.55, "DD-PBE0": 0.55, "HISS": 0.57, "HSE06, relaxed": 0.56}, "barrier's_range_across_methods": {"eV": 0.03, "percent_of_their_mean": 5}, "zero-point_change_eV": -0.04, "rates": {"100 °C": {"prefactor_THz": 4.4, "log10_of_the_rate_per_second": {"r²SCAN": 5.1, "HSE06": 5.2, "DD-PBE0": 5.3, "HISS": 4.9, "HSE06, relaxed": 5.1}, "range_in_decades": 0.4, "H's_rate_over_D's": 1.6}, "250 °C": {"prefactor_THz": 3.2, "log10_of_the_rate_per_second": {"r²SCAN": 7.2, "HSE06": 7.2, "DD-PBE0": 7.2, "HISS": 7.0, "HSE06, relaxed": 7.1}, "range_in_decades": 0.3, "H's_rate_over_D's": 1.4}, "400 °C": {"prefactor_THz": 2.8, "log10_of_the_rate_per_second": {"r²SCAN": 8.3, "HSE06": 8.3, "DD-PBE0": 8.4, "HISS": 8.2, "HSE06, relaxed": 8.3}, "range_in_decades": 0.2, "H's_rate_over_D's": 1.3}}}]}], "note_on_the_runs": "A run of rough relaxations has up to four, with the time of all and the steps of the longest.", "run_times": ["rough r²SCAN relaxations of a search, in our DFT code, 11 runs (172 atoms): 156 to 898 s each on 8 vCPUs (AMD EPYC).", "rough r²SCAN bands, with their saddles and descents, in our DFT code, 42 runs (172 atoms): 224 to 3,020 s each on 8 vCPUs (AMD EPYC).", "r²SCAN saddle search and single point, in our DFT code, 6 runs (172 atoms): 261 to 792 s each on 8 vCPUs (AMD EPYC).", "single points in HSE06, DD-PBE0, HISS, with the search for lower states, in our DFT code, 10 runs (172 atoms): 41 to 73 s each on one H200.", "HSE06 saddle search and single point, in our DFT code, 4 runs (172 atoms): 28 to 38 s each on one H200.", "r²SCAN relaxation and single point, in our DFT code, 5 runs (172 atoms): 195 to 382 s each on 8 vCPUs (AMD EPYC).", "HSE06 relaxation and single point, in our DFT code, 5 runs (172 atoms): 21 to 30 s each on one H200.", "the whole cell's rough r²SCAN force constants, by finite differences, in our DFT code, 6 runs (172 atoms): 174 to 223 s each on one H200.", "HSE06 saddle search and single point, in our DFT code (172 atoms): 34 s on one H100.", "single point with r²SCAN, then the RPA, in our DFT code, 4 runs (172 atoms): 90 to 104 s each on one H200.", "the whole cell's rough r²SCAN force constants, by finite differences, in our DFT code, 4 runs (172 atoms): 213 to 218 s each on one H100.", "single points in r²SCAN, HSE06, DD-PBE0, HISS, with the search for lower states, in our DFT code, 6 runs (172 atoms): 43 to 59 s each on one H100."]}